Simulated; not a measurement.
{"formula": "Fe3Co", "space_group": "P4/mmm", "property": "optical response and colour of a metal", "method": {"name": "r²SCAN", "program": "dft", "known_error": "In our tests on 21 metals, its reflectance near 633 nm missed the measured one by 4 percentage points in the median, but by 19 to 28 in copper, TiN and AuAl₂, and in an earlier test by 38 in VN."}, "notes": ["The spectrum is that of independent particles, without local fields or spin–orbit coupling. The free electrons' damping isn't calculated, but taken as 0.1 eV. The transitions between bands are smeared by 0.1 eV, and their lifetimes, which would smooth peaks and dips, are left out.", "A reflectance is a flat surface's at normal incidence, and the colour is that of its mirror reflection in daylight. They and ε are means over polarisations. The film is free-standing and has that mean ε, and the sunlight is AM1.5G. The sphere is far smaller than the wavelength, and a value for a range is a mean over photon energy.", "These are the figures of the magnetic order that is given, and can change much with that order. The plasma energy and colour can be far off if the moments are false.", "The lowest plasmon is taken as the first energy at which ε₁ rises through zero with an ε₂ under 2, or under 5 if that zero is sharp. The strongest peak of energy loss can lie far higher.", "The remaining notes are on the crystal's structure and ground state.", "r²SCAN puts the magnetic metals Cr, Fe and Co too low in energy beside many of their compounds, so one that has been made can seem unstable, most of all where that element is among its competing phases.", "r²SCAN can give a metal moments that are too large, or that the real one lacks, and can choose the wrong order."], "values": {"unscreened_plasma_energy_of_free_electrons_eV": 6.32, "least_unscreened_plasma_energy_over_polarisations_eV": 6.2, "polarisation_of_plasmon_and_onset": "none, as they are those of the mean ε", "lowest_plasmon_eV": 7.06, "interband_onset_eV": null, "reflectance_percent": {"450 nm": 53, "550 nm": 52, "633 nm": 53, "650 nm": 54}, "permittivity_at_633_nm": {"ε1": -0.72, "ε2": 19}, "interband_ε2": {"0.5 eV": 29, "0.75 eV": 29, "1 eV": 21, "1.25 eV": 24, "1.5 eV": 22, "2 eV": 18, "3 eV": 17, "5 eV": 5.8}, "plasmonic_quality_−ε1/ε2_at_633_nm": 0.04, "colour_CIELAB": {"L*": 77, "a*": 1, "b*": 0, "C*": 1}, "sunlight_absorbed_by_an_opaque_piece_percent": 38, "daylight_through_a_10_nm_film_percent": 24, "width_of_hyperbolic_range_eV": 0.0, "absorption_of_a_small_sphere_in_water_um2_per_um3": {"400 to 700 nm": 14, "700 to 1350 nm": 5.8}, "mean_interband_ε2_from_800_to_2500_nm": 25}, "structure": {"cell": {"a": 4.022, "c": 2.834}, "sites": [["Fe", "1a", 0, 0, 0], ["Fe", "2e", 0, 0.5, 0.5], ["Co", "1c", 0.5, 0.5, 0]], "relaxed_in": "r²SCAN", "starting_structure": "a calculated one from the Materials Project"}, "ground_state": {"method": "r²SCAN", "program": "dft", "energy_above_hull_meV_per_atom": 5, "magnetic_order": "ferromagnetic"}, "notes_on_the_results": {"notes": ["The free electrons' plasma energy is 6.32 eV (6.2 across c and 6.5 along c). The mean ε₁ first rises through zero at 2.10 eV, but with an ε₂ of 19 that is too damped to count as a plasmon. The lowest zero that is sharp, or has little loss, is the plasmon at 7.06 eV. By axis, the lowest plasmons are: 7.06 eV (a zero at 2.13 eV is too damped) across c and 7.06 eV (a zero at 1.92 eV is too damped) along c.", "Up to 8 eV, the mean ε₂ of the transitions between bands has a local peak of 6.3 at 7.6 eV. It is already over 1 at 0.3 eV, the lowest energy that is looked at, so no onset is given. A clear window, in which it stays under 1 just above the plasmon, is looked for only where the plasmon lies under 5 eV.", "At 633 nm, by axis, ε is −1.3 + 19i across c and 0.43 + 19i along c.", "The absorption of a small sphere of it in water has no strong, clear peak between 0.5 and 5 eV, but rises to 82 μm² per μm³ by 5 eV. The sphere's plasmon needs ε₁ near −3.5 and a small ε₂.", "From 2.28 eV to 2.79 eV, ε₁ is negative for one polarisation and positive for another, and that is the widest of several such stretches. But to count as hyperbolic it has to be larger in size than ε₂ in both, and no such range is 0.05 eV wide. Within that stretch it comes nearest at 2.71 eV, where ε is 0.53 + 19i across c and −0.52 + 18i along c."]}, "run_times": {"this_property": ["r²SCAN single point with independent-particle optics (4 atoms, 4,608 k-points, 36 empty bands, spin-polarised): 60 min on 4 vCPUs (AMD EPYC)."]}}